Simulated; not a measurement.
{"formula": "CsTmMnBr6", "space_group": "P312", "property": "relaxed structure and formation energy", "method": {"name": "r²SCAN+U+rVV10 (U = 1.7 eV on Mn)", "program": "our DFT code", "known_error": "On oxides and halides with a U in our tests, it missed measured formation enthalpies by 0.03 eV per atom and volumes by 2% on average. Its competing phases and elements may have used any of our builds. Put on one zero, their energies agreed within 0.13 meV per atom in nine of ten, but about one magnetic run in fifty ended in another state."}, "notes": ["A learned potential took the relaxation's first steps, and DFT finished it. No distortion of lower symmetry was looked for, except any that an order of spins or orbitals brings, so the crystal may be unstable against one.", "The hull is built from a list of measured and predicted phases of these elements, in the same method. Most of those were relaxed by a learned potential and then loosely by DFT, which in a few left the potential's cell as it was.", "The energies of the metals with a U, and of O₂, F₂ and Cl₂, each have a shift that is fitted to measured formation enthalpies.", "Our list of phases has no other structure of this formula, so none was compared.", "Tm is calculated as trivalent, with its 4f electrons held in the core, so their moment and levels are left out. Its PAW file is pslibrary's, regenerated with an added f projector that was set by agreement with VASP.", "Holding 4f in the core leaves false steps in formation energy from one lanthanide to the next. The energy above the hull mostly cancels these steps. A frozen 4f shell overstates the lanthanides' contraction. In our r²SCAN tests against measured cells, insulators' volumes were typically 2% too large with Pr or Nd and 1 to 2% too small with Dy to Tm, against 0.5% too large with Y, La or Lu. Tm's empty 4f level may really lie below the conduction band, and narrow the gap.", "In our tests on five chlorides and bromides, the gap in r²SCAN with a U was up to 1.5 eV too narrow.", "r²SCAN+U+rVV10 can choose the wrong magnetic order, or give one to a crystal that really has none."], "caution": "Some of these results are doubtful; see the notes after them.", "values": {"formation_energy_eV_per_atom": -1.821, "energy_above_hull_meV_per_atom": 41, "band_gap_eV": 4.22, "gap_is_direct": false, "least_direct_gap_eV": 4.23, "density_g_per_cm3": 4.05, "volume_Å3_per_atom": 38.08, "magnetic_order_without_4f_moments": "ferromagnetic", "kind_of_order_is_decided_in_this_method": false, "net_moment_without_4f_moments_μB_per_formula_unit": 5.0, "dimensions_of_bonding": 3, "is_polar": false, "nearest_neighbours_Å": {"Mn–Br": 2.7, "Tm–Br": 2.75, "Cs–Br": 3.56}, "neighbours": {"Cs": "6 Br at 3.56 Å [CsBr₆ octahedron, angles 77 to 104°]", "Tm": "6 Br at 2.75 Å [TmBr₆ octahedron, angles 83 to 96°]", "Mn": "6 Br at 2.70 Å [MnBr₆ octahedron, angles 85 to 96°]", "Br": "1 Mn at 2.70 Å, 1 Tm at 2.75 Å and 1 Cs at 3.56 Å"}, "lowest_mixture_of_other_formulas": [{"formula": "Cs3Tm2Br9", "space_group": "R-3c", "share_of_atoms": 0.518, "formation_energy_eV_per_atom": -2.173, "structure_is_by_analogy": true}, {"formula": "MnBr2", "space_group": "P-3m1", "share_of_atoms": 0.333, "formation_energy_eV_per_atom": -1.259, "structure_is_from": "the Materials Project"}, {"formula": "TmBr3", "space_group": "C2/m", "share_of_atoms": 0.148, "formation_energy_eV_per_atom": -2.126, "structure_is_by_analogy": true}], "energy_above_that_mixture_meV_per_atom": 41}, "structure": {"cell": {"a": 6.991, "c": 8.095}, "sites": [["Cs", "1a", 0, 0, 0], ["Tm", "1d", "1/3", "2/3", 0.5], ["Mn", "1f", "2/3", "1/3", 0.5], ["Br", "6l", 0.3696, 0.0057, 0.3057]], "relaxed_in": "r²SCAN+U+rVV10 (U = 1.7 eV on Mn)", "before_relaxation": {"source": "a calculated one from the Alexandria database", "space_group": "P312", "cell": {"a": 7.148, "c": 8.186}, "sites": [["Cs", "1a", 0, 0, 0], ["Tm", "1d", "1/3", "2/3", 0.5], ["Mn", "1f", "2/3", "1/3", 0.5], ["Br", "6l", 0.3804, 0.007, 0.3064]]}}, "notes_on_the_results": {"notes": ["Another state ties with parallel spins, which are shown by convention.", "Through its 6 Br, Tm shares edges with 3 Mn. Through its 6 Br, Mn shares edges with 3 Tm. That count leaves out Cs.", "The formation energy is relative to bcc Cs, hcp Tm (taken without spin, though weak 5d moments would lower that metal by about 25 meV per atom in r²SCAN with 4f frozen), Mn's fitted energy and solid Br₂.", "The magnetic order is undecided, since the lowest states are too close to rank with confidence.", "The gap depends on the order: in r²SCAN+U+rVV10 and on the same k-points, another state, with opposed spins and no net moment, has a gap that is 0.11 eV wider.", "Occupations of the d shells' natural orbitals, out of 1 for each spin, with U = 1.7 eV on Mn: Mn, majority 1.00 × 5 and minority 0.10 × 2, 0.02 × 3.", "The band gap is indirect, from a point near k = (0, 0, 0.13) to Γ. At their nearest, the two edges' k-points lie 0.10 Å⁻¹ apart. Both edges of the gap belong to the majority spin. The least direct gap within one spin lies at Γ. Here k is in the reciprocal axes of the conventional cell."]}, "run_times": {"relaxation_and_ground_state": ["The learned potential PET-OMat, first guess at the structure, which DFT may not use (9 atoms): 5 s on 4 vCPUs (Intel Xeon).", "Our DFT code, r²SCAN+U+rVV10 single point, 3 runs (9 atoms, spin-polarised): from 17 s (4×4×4 k-mesh, light settings) to 30 s (48 k-points) on 4 vCPUs (Intel Xeon), summing to 68 s.", "Our DFT code, r²SCAN+U+rVV10 single point, 3 runs (18 atoms, spin-polarised, light settings): from 10 s (24 k-points) to 31 s (32 k-points) on 16 vCPUs, summing to 58 s.", "Our DFT code, r²SCAN+U+rVV10 relaxation, 4 runs (spin-polarised): from 14 s (9 atoms, 48 k-points, 7 steps) to 45 s (18 atoms, 96 k-points, 2 steps) on 16 vCPUs, summing to 1.9 min.", "Our DFT code, r²SCAN+U+rVV10 single point with band energies, 2 runs (9 atoms, 192 k-points, spin-polarised): 19 s (bands at 9 k-points) and 28 s (bands at 39 k-points) on 16 vCPUs (Intel Xeon).", "Together these used 62 vCPU-minutes."]}}